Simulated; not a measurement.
{"film": "amorphous In–Ga oxide (In:Ga = 1:1)", "defect": "one added H", "method": "Plane-wave PAW DFT in VASP 6.6.1, with the potentials In_d, Ga_d_GW, Zn, O and H, at 450 eV, in a periodic amorphous cell of about 72 metal atoms, made self-consistent at the one k-point (¼, ¼, ¼). Each run begins with a rough one in PBEsol, which in a charged cell gives a BRMIX warning, as it starts from neutral atoms. Every run is a single point at a structure that r²SCAN relaxed in our DFT code, in a cell that a learned potential had quenched. A defect's structure is a minimum from a search about one site. It needn't be the lowest there, nor its charge the stable one. The cell has one defect for about 100 O, and a uniform background cancels any charge. Its O are matched to the perfect film's by the least movement, which also names any vacant site, and a distance from the defect is from the nearest of that site and its H. r²SCAN and LAK are meta-GGAs, and HSE06 is a screened hybrid. A hyperfine coupling, as ESR or ENDOR sees it, is between the cell's one unpaired electron and a nucleus, with the atoms at rest, scalar relativity and no spin–orbit coupling. It has an isotropic (Fermi contact) part and a dipolar one, and its principal values include both. The core's polarisation is included for O, and left out for the metals. The nuclear g-factors are 5.586 for ¹H, −0.758 for ¹⁷O, 1.231 for ¹¹⁵In, 1.344 for ⁶⁹Ga and 0.350 for ⁶⁷Zn, from PySCF's table. An atom's spin is that within its own sphere, so the atoms' spins add up to less than one, and H's small sphere holds only about 37% of a neutral H atom's. The spread is the share of the atoms over which the spin lies, by the participation ratio of their spins' sizes. The pattern's standard deviation is that in field of all the ESR lines together, resolved splittings included, from the couplings of all the cell's In, Ga and H, taken as those isotopes, over all directions, at a g of 2 and in a much greater field. It isn't one line's width, and where one nucleus gives most of it, ESR may see separate lines. In, Ga and Zn count as bonded to O within 2.65, 2.35 and 2.5 Å, and to H within 2.45, 2.2 and 2.25, and H to O within 1.3.", "film's_making": "The film is modelled by 8 cubic, periodic and stoichiometric cells of 180 atoms, with no surface and no hydrogen of their own. A learned potential cooled each from a melt, at 10 K/ps from 1,900 to 700 K, at no pressure. r²SCAN relaxed the cells to zero pressure, though a cube keeps a shear stress of about 1 GPa, and aged them: it put a vacancy (neutral, and +2) or a proton at each O, or a hydride beside each metal atom, relaxed, undid that and relaxed again, and kept any form that was over 0.04 eV lower with no O–O or metal–metal bond. A wider search can still find lower ones. A sputtered or ALD film isn't made so, and its structure may differ.", "known_errors": "Such a form is almost never the stable one, and many sites have none. Of about 2,100, 99% lay over the mean of the two neighbouring charges in HSE06, and a neutral H atom by 1.7 to 3.2 eV. In eight small radicals in r²SCAN, each element's largest principal values were on average within 3% of those of PySCF with all electrons. In another, whose spin lies in a p orbital of O, r²SCAN's isotropic part there was 50% too large, and HSE06's 4%. At a Zn with spin in its d shell, the core's term that is left out can exceed the isotropic coupling. In six defects' cells in r²SCAN, four k-points moved the largest isotropic coupling by at most 3%, though in three the gap closed, so a larger cell, which wasn't tried, might not hold the electron so. LAK's and HSE06's values are at r²SCAN's structure, and would differ at their own. No second code has repeated a film.", "lab_check": "Against the largest principal values at ten nuclei, of interstitial Zn in ZnSe, H in CaF₂, muonium in MgO and the radicals ZnH, GaO and InO, HSE06's median miss was 5%, with eight within 30%, which passes our bars of 15% and three quarters. r²SCAN's was 5%, and LAK's 6%. But the only Ga and In among them, in GaO and InO, were 46 and 68% too small in HSE06, 30 and 44% in r²SCAN, and 10 and 12% in LAK. We found no measured coupling of a vacancy, or in a film.", "series": "Hyperfine couplings: added H atoms in amorphous In–Ga oxide (In:Ga = 1:1)", "cell": {"name": "cell 1, site 140", "atoms_with_no_defect": "In36 Ga36 O108", "side_Å": 13.14, "film's_density_g/cm³": 6.02}, "charge": "0", "hydrogen_is": "H on metal", "electrons": "one fewer than O²⁻, OH⁻, H⁻ and H₂ need, as with a neutral H atom or a hole on O", "spin's_spread": {"r²SCAN": 0.023, "LAK": 0.024, "HSE06": 0.022}, "atom_with_the_most_spin_in_its_sphere": {"r²SCAN": "H 180", "LAK": "H 180", "HSE06": "H 180"}, "nuclei,_which_are_any_H_and_the_atoms_with_the_most_spin_or_contact_density": [{"nucleus": "¹H of atom 180", "neighbours_(and_how_many_O_each_metal_has)": "Ga at 1.92 Å (4 O); nearest O at 2.11 and 2.18 Å", "spin_in_s,_p_and_d": {"r²SCAN": "0.294 0.002 0.000", "LAK": "0.299 0.002 0.000", "HSE06": "0.300 0.001 0.000"}, "isotropic_coupling_MHz": {"HSE06": 1144}, "principal_values_MHz": {"HSE06": [1139, 1143, 1150]}}, {"nucleus": "¹⁷O of atom 135", "neighbours_(and_how_many_O_each_metal_has)": "Ga at 1.87 Å (4 O), In at 2.10 Å (6 O), In at 2.11 Å (6 O); H at 2.11 Å", "from_the_defect_Å": 2.11, "in_the_perfect_film": "Ga at 1.84 Å (5 O), In at 2.09 Å (6 O), In at 2.19 Å (6 O)", "moved_from_there_Å": 0.27, "spin_in_s,_p_and_d": {"r²SCAN": "0.005 0.148 0.000", "LAK": "0.006 0.161 0.000", "HSE06": "0.005 0.145 0.000"}, "isotropic_coupling_MHz": {"HSE06": -35}, "principal_values_MHz": {"HSE06": [-6, -7, -93]}}, {"nucleus": "¹⁷O of atom 175", "neighbours_(and_how_many_O_each_metal_has)": "Ga at 1.84 Å (4 O), Ga at 1.87 Å (4 O), In at 2.16 Å (5 O)", "from_the_defect_Å": 2.34, "in_the_perfect_film": "Ga at 1.82 Å (5 O), Ga at 1.85 Å (4 O), In at 2.27 Å (6 O), In at 2.45 Å (6 O)", "moved_from_there_Å": 0.83, "spin_in_s,_p_and_d": {"r²SCAN": "0.004 0.055 0.000", "LAK": "0.004 0.057 0.000", "HSE06": "0.004 0.054 0.000"}, "isotropic_coupling_MHz": {"HSE06": -30.4}, "principal_values_MHz": {"HSE06": [-19.4, -19.4, -52.5]}}, {"nucleus": "¹¹⁵In of atom 29", "neighbours": "O at 2.07, 2.15, 2.16, 2.19 and 2.30 Å; nearest metal Ga at 3.08 Å", "from_the_defect_Å": 4.47, "in_the_perfect_film": "O at 2.13, 2.17, 2.24, 2.24, 2.33 and 2.45 Å; nearest metal Ga at 3.14 Å", "moved_from_there_Å": 0.38, "spin_in_s,_p_and_d": {"r²SCAN": "0.003 0.004 0.001", "LAK": "0.003 0.004 0.001", "HSE06": "0.003 0.003 0.001"}, "isotropic_coupling_MHz": {"HSE06": 68.5}, "principal_values_MHz": {"HSE06": [64.0, 64.1, 77.3]}}, {"nucleus": "⁶⁹Ga of atom 47", "neighbours": "O at 1.82, 1.85, 1.88 and 1.94 Å; nearest metal Ga at 2.94 Å", "from_the_defect_Å": 4.19, "in_the_perfect_film": "O at 1.80, 1.84, 1.85 and 1.92 Å; nearest metal Ga at 2.88 Å", "moved_from_there_Å": 0.1, "spin_in_s,_p_and_d": {"r²SCAN": "0.003 0.004 0.001", "LAK": "0.003 0.004 0.001", "HSE06": "0.002 0.004 0.001"}, "isotropic_coupling_MHz": {"HSE06": 39.7}, "principal_values_MHz": {"HSE06": [36.7, 36.8, 45.5]}}, {"nucleus": "¹¹⁵In of atom 28", "neighbours": "O at 2.09, 2.10, 2.11, 2.13, 2.23 and 2.31 Å; nearest metal Ga at 2.99 Å", "from_the_defect_Å": 2.71, "in_the_perfect_film": "O at 2.10, 2.13, 2.17, 2.19, 2.29 and 2.32 Å; nearest metal Ga at 3.02 Å", "moved_from_there_Å": 0.23, "spin_in_s,_p_and_d": {"r²SCAN": "-0.002 -0.003 -0.001", "LAK": "-0.003 -0.003 -0.001", "HSE06": "-0.002 -0.003 -0.001"}, "isotropic_coupling_MHz": {"HSE06": -58.2}, "principal_values_MHz": {"HSE06": [-56.5, -57.2, -61.0]}}, {"nucleus": "¹¹⁵In of atom 24", "neighbours": "O at 2.07, 2.10, 2.13, 2.19, 2.20 and 2.30 Å; nearest metal In at 3.17 Å", "from_the_defect_Å": 2.67, "in_the_perfect_film": "O at 2.08, 2.13, 2.16, 2.18, 2.20 and 2.23 Å; nearest metal In at 3.21 Å", "moved_from_there_Å": 0.08, "spin_in_s,_p_and_d": {"r²SCAN": "-0.002 -0.002 0.001", "LAK": "-0.002 -0.002 0.000", "HSE06": "-0.002 -0.002 0.001"}, "isotropic_coupling_MHz": {"HSE06": -54.1}, "principal_values_MHz": {"HSE06": [-53.4, -54.2, -54.8]}}, {"nucleus": "⁶⁹Ga of atom 65", "neighbours": "O at 1.83, 1.84, 1.87 and 1.90 Å; H at 1.92 Å; nearest metal Ga at 3.06 Å", "from_the_defect_Å": 1.92, "in_the_perfect_film": "O at 1.82, 1.84, 1.92, 1.94 and 2.15 Å; nearest metal Ga at 2.97 Å", "moved_from_there_Å": 0.2, "spin_in_s,_p_and_d": {"r²SCAN": "-0.010 -0.005 0.018", "LAK": "-0.010 -0.007 0.018", "HSE06": "-0.010 -0.003 0.018"}, "isotropic_coupling_MHz": {"HSE06": -186}, "principal_values_MHz": {"HSE06": [-168, -193, -197]}}], "ESR_pattern's_standard_deviation_mT": {"whole": {"r²SCAN": 25.2, "LAK": 25.3, "HSE06": 24.6}, "without_the_nucleus_that_adds_most": {"r²SCAN": 14.9, "LAK": 14.9, "HSE06": 13.8}}, "run_times": ["r²SCAN single point with spin, and hyperfine couplings, in VASP (181 atoms): 2,552 s on 16 vCPUs (AMD EPYC).", "LAK single point with spin, and hyperfine couplings, in VASP (181 atoms): 2,249 s on 16 vCPUs (AMD EPYC).", "HSE06 single point with spin, and hyperfine couplings, in VASP (181 atoms): 3,982 s on 32 vCPUs (AMD EPYC)."]}